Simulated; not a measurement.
{"formula": "SnCl4·8H2O", "space_group": "C2/c", "property": "spin–orbit splittings at the band edges", "method": {"name": "r²SCAN with spin–orbit coupling", "program": "dft", "known_error": "In our tests on 11 semiconductors with no atom heavier than tellurium, r²SCAN's split-off energies were typically 5% under the measured ones (in Carrier and Wei, arXiv:cond-mat/0403409), while its gaps are usually too narrow, and its spin splittings have had only one test against measurement (Sakano et al., arXiv:1205.3005)."}, "notes": ["The bands, and so the gap, were made self-consistent with spin–orbit coupling, with no atom moved.", "The crystal has an inversion, which with time reversal keeps every level twofold, so no band's spins are split.", "Coordinates of k are in the reciprocal axes of the conventional cell.", "The remaining notes are on the crystal's structure and ground state.", "In a crystal of molecules, the gap in r²SCAN+rVV10 was typically 35 to 45% narrower than by G₀W₀ in our tests."], "structure": {"cell": {"a": 15.403, "b": 7.899, "c": 12.251, "beta": 120.65}, "sites": [["Sn", "4e", 0, 0.1258, 0.25], ["O", "8f", 0.0033, 0.0635, 0.6311], ["O", "8f", 0.1114, 0.3249, 0.9169], ["O", "8f", 0.173, 0.1145, 0.645], ["O", "8f", 0.2497, 0.3055, 0.8484], ["H", "8f", 0.0378, 0.169, 0.8828], ["H", "8f", 0.0681, 0.0886, 0.632], ["H", "8f", 0.0805, 0.436, 0.9041], ["H", "8f", 0.1579, 0.3277, 0.8831], ["H", "8f", 0.174, 0.1677, 0.5744], ["H", "8f", 0.2103, 0.1901, 0.7201], ["H", "8f", 0.1964, 0.2516, 0.0764], ["H", "8f", 0.2228, 0.0831, 0.1552], ["Cl", "8f", 0.0147, 0.3358, 0.116], ["Cl", "8f", 0.1805, 0.0963, 0.3822]], "relaxed_in": "r²SCAN+rVV10", "starting_structure": "a measured one from the Crystallography Open Database"}, "values": {"r²SCAN_gap_without_the_coupling_eV": 4.1, "r²SCAN_gap_with_the_coupling_eV": 4.09, "valence_top_at": "zone-boundary point k = (1, 0, 0)", "conduction_bottom_at": "Γ", "valence_spin_splitting_meV": 0, "valence_spin_splitting_coefficient_α_eV_Å": 0, "conduction_spin_splitting_meV": 0, "conduction_spin_splitting_coefficient_α_eV_Å": 0}, "ground_state": {"method": "r²SCAN+rVV10", "program": "dft", "energy_above_hull_meV_per_atom": 0, "magnetic_order": "none"}, "notes_on_the_results": {"notes": ["Without the coupling, neither edge is a threefold level that lies clear of the other bands, so no split-off energy is given.", "The remaining notes are on the crystal's structure and ground state.", "Its volume ends 7% smaller than in the measured structure from which it began. The calculation leaves out thermal and zero-point expansion."]}, "run_times": {"this_property": ["r²SCAN single point, 2 runs (58 atoms): 14 s (18 k-points) and 26 s (60 k-points) on 16 vCPUs (Intel Xeon).", "r²SCAN single point with band energies, 2 runs (58 atoms, 18 k-points): 10 s (bands at 10 k-points) and 57 s (bands at 53 k-points) on 16 vCPUs (Intel Xeon).", "r²SCAN+SOC single point with band energies (58 atoms, 18 k-points, with a search for the band edges over many further k-points): 63 s on 16 vCPUs (Intel Xeon).", "Together these used 45 vCPU-minutes."]}}